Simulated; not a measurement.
{"formula": "La6Sb5P", "space_group": "C2/m", "property": "band gap", "method": {"name": "HSE06, without phonons or spin–orbit coupling, but for the values that name the coupling", "program": "dft", "known_error": "In our tests HSE06 closed several narrow gaps, of up to 0.3 eV, and an optical one of 0.75 eV. A zero can also be false where the real crystal has a lower symmetry."}, "structure": {"cell": {"a": 7.907, "b": 13.684, "c": 7.9, "beta": 109.49}, "sites": [["La", "4i", 0.2609, 0, 0.7442], ["La", "8j", 0.241, 0.3396, 0.7423], ["Sb", "2a", 0, 0, 0], ["Sb", "4g", 0, 0.3294, 0], ["Sb", "4h", 0, 0.1661, 0.5], ["P", "2d", 0, 0.5, 0.5]], "relaxed_in": "r²SCAN+rVV10", "starting_structure": "a calculated one from the Alexandria database"}, "values": {"band_gap_eV": 0.0, "band_gap_with_spin_orbit_eV": 0.0}, "ground_state": {"method": "r²SCAN+rVV10", "program": "dft", "energy_above_hull_meV_per_atom": 23, "band_gap_eV": 0.0, "band_gap_with_spin_orbit_eV": 0.0, "magnetic_order": "none"}, "notes_on_the_results": {"notes": ["The valence and conduction bands overlap, by at least 0.33 eV.", "When HSE06 is made self-consistent with spin–orbit coupling, any gap is still under 0.05 eV.", "The remaining notes are on the crystal's structure and ground state.", "Spin–orbit coupling takes the ground state's density of states at the Fermi level from 0.07 to 0.10 per eV per atom."]}, "run_times": {"this_property": ["HSE06 single point with band energies (12 atoms, 36 k-points, bands at 3 k-points): 93 s on 16 vCPUs (Intel Xeon).", "HSE06+SOC single point (12 atoms, 36 k-points): 8.3 min on 16 vCPUs (Intel Xeon).", "Together these used 2.6 vCPU-hours."]}}